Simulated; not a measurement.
{"formula": "K4P2O7", "space_group": "P6_3/mmc", "property": "orbital make-up of the electronic states", "method": {"name": "r²SCAN, with Löwdin's projections of the states", "program": "our DFT code", "known_error": "In our tests on 61 crystals, our DFT code and VASP agreed within 0.05 eV on a centre and 1 point on a share nine times in ten, but another choice of orbitals often changes a share by 10 to 60% of itself, and typically moves a centre by 0.1 eV, or by 0.3 for an early metal's d and 0.7 for a metal's p."}, "notes": ["Our DFT code projects the states on free atoms' orbitals, made orthogonal by Löwdin's method, and our own script averages over energy, so counts and shares are approximate.", "A shell's centre is the mean energy of the middle 80% of its filled states, over all its element's atoms, and its marks are the means around their 10% and 90% points. Its count includes its share of the bonds, so a formally empty shell has one too.", "What a shell has below the lowest energy that is counted, as in the 2s bands of N, O and F, is left out, so its count can be short.", "Energies are from the valence-band top, and states are counted down to −12 eV, or −17 for K 3p. A shell may have gaps between its marks, so its centre is a mean and needn't be a level. Weight in a distant band can pull a mark far out, and the centre too.", "The shares of the highest filled and the lowest empty state are means over any states that are degenerate with them. Those within 0.3 eV can differ, since a flatter band nearby can outweigh that state.", "The remaining notes are on the crystal's structure and ground state.", "A real form can lie above another if it is made at high pressure or temperature. DFT can also misrank two forms, as r²SCAN puts rutile above anatase, and hcp Co above bcc.", "The gap in r²SCAN is typically 20 to 30% too narrow, by our tests."], "caution": "Some of these results are doubtful; see the notes after them.", "values": {"filled_shells": {"K 3p": {"electrons_per_atom": 6.0, "centre_eV": -11.84, "lower_mark_eV": -12.4, "upper_mark_eV": -10.9}, "P 3p": {"electrons_per_atom": 1.1, "centre_eV": -4.78, "lower_mark_eV": -9.4, "upper_mark_eV": -2.5}, "O 2p": {"electrons_per_atom": 5.1, "centre_eV": -2.37, "lower_mark_eV": -5.8, "upper_mark_eV": -0.3}}, "shares_within_0.3_eV_of_the_valence_band_top_percent": {"O 2p": 99, "the rest": 1}, "shares_within_0.3_eV_of_the_conduction_band_bottom_percent": {"O 2p": 1, "the rest": 99}, "shares_of_the_highest_filled_state_percent": {"O 2p": 99, "the rest": 1}, "shares_of_the_lowest_empty_state_percent": {"the rest": 100}}, "structure": {"cell": {"a": 5.917, "c": 14.882}, "sites": [["K", "2a", 0, 0, 0], ["K", "2b", 0, 0, 0.25], ["K", "4f", "1/3", "2/3", 0.5794], ["P", "4f", "1/3", "2/3", 0.1421], ["O", "2c", "1/3", "2/3", 0.25], ["O", "12k", 0.1909, 0.3818, 0.1136]], "relaxed_in": "r²SCAN", "starting_structure": "a measured one from the Crystallography Open Database"}, "ground_state": {"method": "r²SCAN", "program": "our DFT code", "energy_above_hull_meV_per_atom": 23, "magnetic_order": "none"}, "notes_on_the_results": {"notes": ["The highest energy at which K 3p holds most of the states is −10.81 eV, and the next band begins 0.55 eV above that.", "The rest of the states lies in shells that aren't named, such as most elements' outer s, or in no orbital, as between the atoms. At the conduction-band bottom it is so large that the named shells are a poor description. Most metals' empty p shells aren't projected on, so their neighbours' counts and shares take in part of that weight.", "The remaining notes are on the crystal's structure and ground state.", "The crystal lies 23 meV per atom above another structure of this formula, one built by analogy with a form of K₃LiP₂O₇, in space group C2."]}, "run_times": {"this_property": ["Our DFT code, r²SCAN single point with density of states (26 atoms, 75 k-points, 484-point k-mesh for the density of states): 16 s on 16 vCPUs (AMD EPYC)."]}}